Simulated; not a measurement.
{"formula": "La3YO6", "space_group": "R-3", "property": "a calculation that gave no result", "of": {"calculation": "band gap's change with temperature"}, "method": {"name": "the non-adiabatic theory of Allen, Heine and Cardona, with r²SCAN's electrons and harmonic phonons from displaced atoms in a supercell", "program": "VASP 6.6.1, and our DFT code for the ground state and the response to a field"}, "notes": ["The remaining notes are on the crystal's structure and ground state.", "The gap in r²SCAN is typically 20 to 30% too narrow, by our tests."], "caution": "The crystal's structure or ground state is in some doubt; see the notes after the results.", "structure": {"cell": {"a": 10.145, "c": 11.787}, "sites": [["La", "18f", 0.0384, 0.2661, 0.2089], ["Y", "3a", 0, 0, 0], ["Y", "3b", 0, 0, 0.5], ["O", "18f", 0.0274, 0.1845, 0.8776], ["O", "18f", 0.0303, 0.2121, 0.4056]], "relaxed_in": "r²SCAN", "starting_structure": "a calculated one from the Alexandria database"}, "ground_state": {"method": "r²SCAN", "program": "our DFT code", "energy_above_hull_meV_per_atom": 4, "magnetic_order": "none"}, "notes_on_the_results": {"notes": ["In VASP's runs for the vibrations, its electrons didn't reach self-consistency within our tolerance and number of steps.", "The remaining notes are on the crystal's structure and ground state.", "Learned potentials relaxed some other structures of this formula and put them higher, and DFT didn't calculate them, so one may still be lower."]}, "run_times": {"this_calculation": ["Our DFT code, r²SCAN single point (20 atoms, 32 k-points): 11 s on 4 vCPUs (Intel Xeon 6975P-C).", "Our DFT code, r²SCAN single point, 7 runs (20 atoms, 112 k-points): 6 to 10 s each on 16 vCPUs (AMD EPYC), summing to 59 s.", "Our DFT code, r²SCAN DFPT permittivity and Born charges with their ground state (20 atoms, 32 k-points, further k-points of its own for the field's response): 14 s on 16 vCPUs (AMD EPYC).", "The learned potential PET-MAD, relaxation, and quasi-harmonic phonons in supercells (20-atom unit cell): 5.8 min on 4 vCPUs (AMD EPYC).", "Our DFT code, r²SCAN single point with band energies, 7 runs (20 atoms, 32 k-points, bands at 28 k-points): 6 to 9 s each on 16 vCPUs (AMD EPYC), summing to 49 s.", "The learned potential PET-OMat, relaxation, and quasi-harmonic phonons in supercells (20-atom unit cell): 2.5 min on 4 vCPUs (AMD EPYC)."]}}